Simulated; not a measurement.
{"formula": "Sr2RhPtZn", "space_group": "Imm2", "property": "plasma frequency and Fermi velocity", "method": {"name": "r²SCAN", "program": "The DFT code and BoltzTraP2 26.3.1", "known_error": "In our tests on 28 metals, its plasma frequencies missed the measured ones by 13% in the median and were mostly too high, most of all in the magnets Fe and FeSn, at 1.7 and 2.6 times the measured."}, "notes": ["BoltzTraP2 interpolated the bands from 298 irreducible k-points. The sums over the Fermi surface are at 300 K, without spin–orbit coupling. The plasma frequency is Drude's, unscreened. All electrons are taken to have one mean free path λ, which isn't calculated. Correlations that make electrons heavier are left out."], "values": {"plasma_frequency_eV": 4.16, "rms_fermi_velocity_1e5_m_per_s": 6.56, "resistivity_times_mean_free_path_1e-16_ohm_m2": 19.3, "lowest_plasma_frequency_eV": 3.25, "highest_plasma_frequency_eV": 4.64, "resistivity_times_mean_free_path_along_best_axis_1e-16_ohm_m2": 16.2, "resistivity_times_mean_free_path_along_worst_axis_1e-16_ohm_m2": 28.3}, "structure": {"cell": {"a": 4.273, "b": 9.265, "c": 5.792}, "sites": [["Sr", "4d", 0, 0.3028, 0], ["Rh", "2a", 0, 0, 0.2528], ["Pt", "2a", 0, 0, 0.7435], ["Zn", "2b", 0, 0.5, 0.5085]], "relaxed_in": "r²SCAN", "starting_structure": "a calculated one from the Open Quantum Materials Database"}, "ground_state": {"method": "r²SCAN", "program": "dft", "energy_above_hull_meV_per_atom": 0, "magnetic_order": "none"}, "notes_on_the_results": {"notes": ["The plasma frequency is 4.64 eV along c, 4.45 along a and 3.25 along b, with a root mean square of 4.16. On their own k-mesh, these sums have 0.35 states per eV and atom at the Fermi level.", "The resistivity times λ is 16.2 × 10⁻¹⁶ Ω m² along a, 17.0 along c and 28.3 along b, with a harmonic mean of 19.3."]}, "run_times": {"this_property": ["r²SCAN single point with band energies, 3 runs (5 atoms, 480 k-points): from 24 s (bands at 136 k-points) to 43 s (bands at 320 k-points) on 4 vCPUs (AMD EPYC), summing to 1.7 min.", "BoltzTraP2, band interpolation and Boltzmann transport, 2 runs (5 atoms, 3 bands): 6 s (298 irreducible k-points) and 7 s (136 irreducible k-points) on 4 vCPUs (Intel Xeon).", "Together these used 7.7 vCPU-minutes."]}}